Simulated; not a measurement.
{"formula": "AlF3", "space_group": "R-3c", "property": "effective masses", "method": {"name": "r²SCAN without spin–orbit coupling or phonons, as the bare bands' conductivity masses, averaged over each edge's carriers at 300 K", "program": "The DFT code and BoltzTraP2 26.3.1", "known_error": "We have no test on bands as narrow as its holes', whose masses depend strongly on the functional, and whose real carriers often hop as small polarons, while in our tests the electrons' masses of 12 semiconductors were 8% off HSE06's."}, "notes": ["A carrier's mass is the harmonic mean over directions.", "The distance to the next band is the least at one k-point, among the states within 0.1 eV of the edge.", "The remaining notes are on the crystal's structure and ground state.", "The gap of a halide in r²SCAN is typically 25 to 35% too narrow, by our tests."], "values": {"electron_mass_mₑ": 0.55, "electron_masses_by_direction_mₑ": {"in the ab plane": 0.56, "along c": 0.55}, "electron_density_of_states_mass_mₑ": 0.55, "effective_density_of_conduction_states_at_300_K_per_cm3": 1e+19, "conduction_bottom_at": "Γ", "distance_to_the_next_conduction_band_eV": "over 5", "hole_mass_mₑ": 5.5, "hole_masses_by_direction_mₑ": {"in the ab plane": 6.6, "along c": 4.1}, "hole_density_of_states_mass_mₑ": 11, "effective_density_of_valence_states_at_300_K_per_cm3": 8.7e+20, "valence_top_at": "Γ", "distance_to_the_next_valence_band_eV": 0.0}, "structure": {"cell": {"a": 4.883, "c": 12.483}, "sites": [["Al", "6b", 0, 0, 0], ["F", "18e", 0.4135, 0, 0.25]], "relaxed_in": "r²SCAN", "starting_structure": "a calculated one from the Materials Project"}, "ground_state": {"method": "r²SCAN", "program": "dft", "energy_above_hull_meV_per_atom": 0, "magnetic_order": "none"}, "notes_on_the_results": {"notes": ["Electrons, whose edge lies at Γ: 0.56 mₑ in the ab plane and 0.55 along c, with a harmonic mean of 0.55. Their density-of-states mass, with all bands and valleys, is 0.55 mₑ. At the edge's own wavevector, the next band lies 5.16 eV higher. Among the states within 0.1 eV of the edge, that vertical distance falls to about 5.03 eV.", "Two bands meet at the valence top, to within 5 meV.", "The remaining notes are on the crystal's structure and ground state.", "The crystal's relaxation began in space group C2/c with 8 atoms in the primitive cell, and ended within 0.03 Å of the higher symmetry of space group R-3c."]}, "run_times": {"this_property": ["r²SCAN single point with band energies, 5 runs (8 atoms, 5×5×5 k-mesh): from 5 s (bands at 85 k-points) to 11 s (bands at 279 k-points) on 4 vCPUs (AMD EPYC), summing to 43 s.", "BoltzTraP2, band interpolation and Boltzmann transport (8 atoms, 7 bands, 449 irreducible k-points): 12 s on 4 vCPUs (Intel Xeon).", "Together these used 3.7 vCPU-minutes."]}}